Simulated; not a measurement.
{"material": "amorphous Si₂₀Te₈₀", "nominal_atomic_percent": {"Si": 20.0, "Te": 80.0}, "how_its_cells_were_made": "A learned potential (a NEP) cooled 6 melts of about 100 atoms (starting temperature 1200 K) at 0.7 K/ps, under 0.3 GPa, and another, PET-MAD, annealed them. VASP, in r²SCAN+rVV10 without spin, then relaxed each glass's atoms and volume at 0 K. The melts were cooled under a load, which was chosen to bring six trial glasses near their measured densities. So fast a quench leaves more disorder than a real glass has, and the composition may really crystallise or unmix.", "cell": "Number 5 of 6. One cell's values scatter about the glass's.", "atoms_in_the_cell": {"Si": 20, "Te": 80}, "structure": {"method": "A learned potential's quench, last relaxed in r²SCAN+rVV10 by our DFT code.", "cubic_cell_side_angstrom": 15.424, "positions_angstrom": {"Si": [[10.26, 11.84, 11.91], [11.47, 13.32, 15.11], [13.66, 8.0, 6.8], [14.17, 4.19, 8.6], [6.17, 6.76, 10.88], [11.9, 8.66, 10.21], [2.47, 13.32, 11.76], [15.33, 3.4, 12.45], [6.04, 5.2, 7.46], [5.43, 8.17, 14.5], [1.34, 0.51, 3.7], [3.97, 6.06, 10.66], [10.46, 13.97, 6.97], [8.3, 5.06, 4.45], [4.22, 9.8, 11.26], [1.14, 14.49, 0.88], [8.3, 14.53, 10.01], [9.48, 12.22, 0.21], [11.91, 4.11, 11.69], [13.0, 6.07, 12.53]], "Te": [[3.51, 11.85, 9.99], [13.23, 2.02, 12.22], [6.57, 6.65, 5.44], [7.39, 2.95, 3.34], [13.43, 11.77, 0.16], [6.17, 14.81, 8.69], [11.73, 4.26, 9.2], [3.69, 5.94, 8.11], [12.09, 3.87, 0.26], [4.16, 9.12, 7.06], [3.76, 3.99, 11.97], [0.79, 9.71, 1.85], [6.62, 4.46, 1.05], [11.03, 0.27, 5.22], [4.94, 10.45, 13.58], [1.66, 2.07, 13.65], [11.24, 14.05, 12.68], [9.55, 3.81, 12.42], [3.57, 4.79, 3.86], [9.83, 10.01, 6.48], [15.04, 0.46, 14.89], [15.19, 9.55, 8.17], [1.33, 8.59, 14.85], [3.4, 6.78, 15.16], [2.07, 12.29, 15.34], [9.72, 6.42, 2.86], [6.96, 8.78, 1.02], [14.03, 7.38, 10.57], [11.94, 9.69, 1.27], [1.79, 2.39, 7.22], [9.12, 10.53, 13.79], [1.64, 15.23, 10.28], [6.99, 6.57, 13.29], [2.49, 0.06, 5.93], [7.99, 15.19, 12.45], [10.19, 1.99, 14.59], [11.57, 4.33, 2.86], [5.72, 2.78, 6.74], [9.79, 4.28, 6.31], [15.33, 13.92, 3.03], [1.62, 3.98, 2.09], [14.94, 5.39, 13.98], [3.29, 7.43, 3.17], [9.99, 11.19, 2.47], [7.04, 14.62, 4.76], [15.3, 2.59, 3.67], [0.56, 12.14, 12.91], [6.28, 9.08, 9.95], [7.21, 2.4, 14.87], [3.03, 0.52, 1.77], [12.44, 10.99, 10.96], [8.5, 12.02, 10.1], [2.44, 7.99, 11.25], [14.52, 5.63, 6.52], [11.46, 7.67, 13.73], [14.51, 13.7, 7.12], [8.58, 1.71, 6.04], [3.02, 12.45, 4.31], [12.02, 11.96, 6.86], [9.19, 14.8, 2.79], [12.97, 8.79, 4.48], [7.7, 5.37, 9.4], [5.29, 1.88, 9.52], [14.91, 7.48, 3.04], [3.94, 14.18, 13.68], [8.25, 12.77, 6.45], [2.03, 8.47, 5.45], [7.72, 13.98, 0.43], [14.77, 13.76, 9.87], [11.24, 7.92, 7.79], [5.1, 10.04, 2.59], [0.73, 4.35, 10.23], [14.47, 1.91, 7.55], [0.44, 11.33, 6.18], [11.76, 15.36, 1.09], [5.39, 0.86, 12.4], [10.48, 0.01, 9.07], [4.67, 12.86, 2.06], [9.95, 7.65, 11.42], [4.82, 11.81, 6.28]]}}, "density": {"method": "The volume that VASP's r²SCAN+rVV10 gave after the learned potential's quench.", "known_error": "It was about 4% under the measured density in 32 chalcogenide glasses and films.", "g_per_cm3": 4.87}, "thermal_conductivity": {"method": "Calculated by the harmonic theory of Allen and Feldman, in r²SCAN+rVV10 without spin, by our plane-wave PAW DFT code. That relaxed the cell's atoms again at its volume, to 0.003 eV/Å, and found its force constants by perturbation theory, at 300 eV and Γ. They were interpolated to 4×4×4 wavevectors, with the long-ranged forces of the Born charges. A mode's diffusivity sums its couplings to the others by the heat flux, and we gave that sum's delta function a Gaussian's standard deviation of 0.29 meV, which is four spacings of the lower half of the modes. The modes have Bose–Einstein statistics, and the structure is frozen at every temperature. Anharmonicity, the long free paths of sound waves, any electrons' heat and a film's interfaces are left out.", "known_error": "It usually reads low, and it failed its check on changes. For about 35 chalcogenide glasses and films at room temperature, it gave a median of about 0.75 of the measured value, and 0.6 to 1.15 for eight in ten. Most bulk selenides read about 0.7, as did Ge₂Sb₂Te₅, the best-measured film, while one laboratory's films and two Te-rich glasses mostly read high. It followed the changes among bulk Ge–Ga–Se glasses, but among like tellurides it did worse than assuming none. Other temperatures are unchecked, and many such glasses soften or crystallise below 600 K.", "at_300_k_w_per_m_k": 0.113, "along_x_y_and_z_at_300_k_w_per_m_k": [0.0853, 0.126, 0.128], "by_temperature_w_per_m_k": {"100 K": 0.106, "150 K": 0.11, "200 K": 0.112, "250 K": 0.113, "300 K": 0.113, "400 K": 0.114, "500 K": 0.114, "600 K": 0.114}}, "dielectric_response": {"method": "Perturbation theory in r²SCAN+rVV10 by our DFT code, on one shifted k-point, with the ions' part from the harmonic modes at Γ. One soft mode can dominate that part in a cell.", "known_error": "These weren't checked against measurements, and defect levels in a quenched cell's gap can inflate them. In 99 chalcogenide cells the electronic constant was a median 6% above that of a method in VASP, and the static one 9%. In this cell, the program warned that the k-points may be too few for this response.", "electronic_dielectric_constant": 12.4, "static_dielectric_constant": 19.1, "mean_born_charges_e": {"Si": 1.9, "Te": -0.47}}, "run_times": ["r²SCAN+rVV10 relaxation, perturbation theory with a field and Allen–Feldman sums in our DFT code (100 atoms): 2,645 s on 16 vCPUs (AMD EPYC)."]}